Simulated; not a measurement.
{"what": "The passage of one Cd atom through monolayer 1H-MoTe₂ with O in place of one Te of the upper face.", "series": ["Metals through monolayer 1H-MoTe₂ with O in place of one Te of the upper face (the metal changes)", "Cd through openings in monolayer 1H-MoTe₂ (the opening changes)", "Cd through sheets with O in place of one chalcogen of the upper face (the sheet changes)"], "method": "Plane-wave PAW DFT in our DFT code, with a smooth cutoff about 540 eV, Gaussian smearing of 0.01 eV, a dipole correction and a search for lower electronic states at each minimum and top. Structures, and every value that names no other method, are from r²SCAN+rVV10 on Γ alone, at its own lattice constant. The values of HSE06+rVV10, rev-vdW-DF2, RPBE are single points at those structures, and not their own minima or saddles. HSE06's rVV10 has our DFT code's own fitted damping. RPBE has no dispersion. Each value under energies includes the change that r²SCAN+rVV10 gave on a Γ-centred 3×3 k-mesh. The periodic cell is neutral, with one guest, and the sheet free-standing, with no substrate, metal film or field. Energies are static, with no zero-point or thermal terms, and with collinear spin and no spin–orbit coupling.", "search": "The learned potential PET-MAD-S 1.6 proposed the structures: it dropped the atom on up to ten spots of each face (or of one, where they're alike) and put it at 16 random places in the sheet, all within 2.6 Å of the defect's middle, and relaxed 14 ways through, of which 2 had their minima relaxed in DFT. The minima and tops given here were then relaxed in r²SCAN+rVV10, with every atom free and the cell fixed, the tops by a climbing elastic band. The atom was also dropped into the widest channel in r²SCAN+rVV10 itself. The path is the lowest over all those hops, which may be joined through copies by symmetry. Hops that looked far lower than the highest weren't climbed. No path was tried on which the atom stays behind in place of one of the sheet's, so a lower route may exist.", "lab_check": "The barriers are unchecked, as we found no measured one for a metal's passage through a known opening. Against related measurements, mostly on supported sheets or bulk crystals, r²SCAN+rVV10 missed two of our marks. Taking a top under the free atom's energy plus 0.3 eV as passable, it gave 4 of 5 reported outcomes (3 of them inferred with DFT's help), but not the only one that was blocked, Au at bilayer silica. For K on graphene it gave a binding 46% (0.46 eV) stronger, and a height just over 7% lower, than those on graphite, against marks of 25% and 7%. It met our marks on 6 bond lengths in graphene's holes (1.2% off on average; 4 are EXAFS fits of N-doped carbon powders) and on adatoms' sites and magnetism (5 of 6 right, but not Co's site).", "known_errors": "The search can miss a lower path or minimum. A second one, with other random starts and twice the effort, moved 5 of 58 random cases' barriers by over 0.1 eV: one down by 0.4 eV (53%), and four up by 8 to 14%. Another learned potential led DFT to a barrier over 0.1 eV lower in 2 of 27 (by 4 to 5%), and to such a deeper minimum in 1 of 28 (by 7% of its binding). Cells about twice as large moved 10 barriers by 0.05 eV on average (1.5% of their mean, but 45% of the smallest), and their binding energies by up to 7%, though the cases that depend most on the k-mesh weren't among them. In 4 cases VASP, on the same structures, differed by up to 0.02 eV in the barrier (at most 8%) and up to 0.13 eV in the binding energy (29% of that one).", "definitions": "A minimum counts if the guest has pulled none of the sheet's atoms from its place and lies within 3.4 Å of the defect's axis, or else only where no other was found. A landing is the lowest such one that an atom dropped from that side relaxed into, which can lie within the sheet, or at which the proposed paths stopped at over 2.3 Å from the middle on that side, if the way from there has the same top. A barrier is the path's top over that landing, so it leaves out the energy to get away again afterwards. The binding energy is the free atom's and the empty sheet's, less that of the deepest minimum that counts, which needn't lie on the path. A height is over the sheet's middle plane, as that lies about the atom. The solid metal is hcp Cd.", "empty_sheet": {"cell": "Mo21O1Te41", "unstrained_lattice_constant_A": 3.54, "faces_are_alike": false, "widest_straight_channel_radius_to_the_nuclei_A": 1.92, "cell_moment_muB": {"r²SCAN+rVV10": 0.0, "HSE06+rVV10": 0.0, "rev-vdW-DF2": 0.0, "RPBE": 0.0}, "highest_filled_and_lowest_empty_level_from_the_upper_vacuum_eV": {"r²SCAN+rVV10": [-5.13, -4.0], "HSE06+rVV10": [-5.37, -3.89]}, "about": "This is the lowest form that was found from starts near the plain cut. One whose atoms have hopped to other sites could be lower.", "largest_move_as_the_opening_relaxed_A": 0.35}, "free_atom_moment_muB": {"r²SCAN+rVV10": 0.0, "HSE06+rVV10": 0.0, "rev-vdW-DF2": 0.0, "RPBE": 0.0}, "energies": {"barrier_from_above_eV": {"r²SCAN+rVV10": 3.12, "HSE06+rVV10": 2.74, "rev-vdW-DF2": 3.33, "RPBE": 3.36}, "barrier_from_below_eV": {"r²SCAN+rVV10": 2.74, "HSE06+rVV10": 2.4, "rev-vdW-DF2": 3.08, "RPBE": 3.38}, "binding_energy_eV": {"r²SCAN+rVV10": 0.62, "HSE06+rVV10": 0.61, "rev-vdW-DF2": 0.41, "RPBE": -0.16}, "top_over_the_free_atom_eV": {"r²SCAN+rVV10": 2.5, "HSE06+rVV10": 2.13, "rev-vdW-DF2": 2.92, "RPBE": 3.52}, "deepest_minimum_over_the_solid_metal_eV": {"r²SCAN+rVV10": 0.71}, "top_over_the_solid_metal_eV": {"r²SCAN+rVV10": 3.83}, "deepest_minimum_over_an_adatom_on_the_perfect_sheet_eV": {"r²SCAN+rVV10": -0.37, "HSE06+rVV10": -0.33, "rev-vdW-DF2": -0.24, "RPBE": 0.02}, "top_over_an_adatom_on_the_perfect_sheet_eV": {"r²SCAN+rVV10": 2.75, "HSE06+rVV10": 2.41, "rev-vdW-DF2": 3.09, "RPBE": 3.38}}, "agreement": {"barrier_from_above": "The 4 functionals span 0.62 eV (20% of r²SCAN+rVV10's value), and agree on the sign.", "binding_energy": "The 4 functionals span 0.78 eV (126% of r²SCAN+rVV10's value), and differ in sign.", "top_over_the_free_atom": "The 4 functionals span 1.39 eV (56% of r²SCAN+rVV10's value), and agree on the sign."}, "rates": {"about": "log₁₀ of the passages a second of an atom at the upper landing, by Arrhenius's law with an assumed, and not calculated, attempt frequency of 10¹³ per second. It leaves out getting away on the far side, and the atom's leaving by easier ways.", "at_100_C": {"r²SCAN+rVV10": -29.1, "HSE06+rVV10": -24.0, "rev-vdW-DF2": -32.0, "RPBE": -32.4, "spread_in_decades": 8.4}, "at_400_C": {"r²SCAN+rVV10": -10.4, "HSE06+rVV10": -7.5, "rev-vdW-DF2": -11.9, "RPBE": -12.2, "spread_in_decades": 4.6}}, "landing_from_above": {"height_A": 3.65, "nearest_neighbours_A": {"O": [2.53]}, "guest_hirshfeld_moment_muB": 0.0, "guest_bader_charge_e": 0.2, "largest_move_of_a_sheet_atom_A": 0.02, "cell_moment_muB": {"r²SCAN+rVV10": 0.0, "HSE06+rVV10": 0.0, "rev-vdW-DF2": 0.0, "RPBE": 0.0}, "highest_filled_and_lowest_empty_level_from_the_upper_vacuum_eV": {"r²SCAN+rVV10": [-5.17, -4.05], "HSE06+rVV10": [-5.36, -3.92]}}, "landing_from_below": {"height_A": -4.8, "nearest_neighbours_A": {"Te": [3.61, 3.61, 3.66]}, "guest_hirshfeld_moment_muB": 0.0, "guest_bader_charge_e": 0.05, "largest_move_of_a_sheet_atom_A": 0.02, "cell_moment_muB": {"r²SCAN+rVV10": 0.0, "HSE06+rVV10": 0.0, "rev-vdW-DF2": 0.0, "RPBE": 0.0}, "highest_filled_and_lowest_empty_level_from_the_upper_vacuum_eV": {"r²SCAN+rVV10": [-5.12, -4.0], "HSE06+rVV10": [-5.37, -3.89]}}, "top_of_the_path": {"height_A": -2.53, "nearest_neighbours_A": {"Te": [2.63, 2.67, 2.73], "Mo": [3.17]}, "guest_hirshfeld_moment_muB": 0.05, "guest_bader_charge_e": 0.42, "sheet_bonds_opened": ["Mo–Te from 2.73 to 4.72 Å"], "sheet_bonds_made": ["Mo–Mo from 3.53 to 2.78 Å", "Mo–Te from 4.30 to 3.03 Å", "Mo–Te from 4.33 to 3.00 Å"], "largest_move_of_a_sheet_atom_A": 1.25, "cell_moment_muB": {"r²SCAN+rVV10": 0.0, "HSE06+rVV10": 0.0, "rev-vdW-DF2": 0.0, "RPBE": 0.0}, "highest_filled_and_lowest_empty_level_from_the_upper_vacuum_eV": {"r²SCAN+rVV10": [-4.79, -4.41], "HSE06+rVV10": [-5.1, -4.25]}, "energy_of_bending_the_sheet_alone_eV": 3.71}, "path": {"about": "From above to below, in r²SCAN+rVV10, without the finer mesh. Energies count from the landing from above, and the images' include the smearing's entropy.", "steps": [{"minimum_eV": 0.0, "height_A": 3.65, "nearest_neighbours_A": {"O": [2.53]}}, {"hop": "climbed", "top_eV": 2.64, "images_height_A": [3.65, 3.67, 3.66, 3.62, 3.64, 3.62, 3.31, 2.65, 2.04], "images_eV": [0.0, 0.29, 2.08, 2.61, 2.64, 2.52, 2.43, 2.26, 2.15], "images_cell_moment_muB": [0.0, 0.0, 0.0, 2.0, 2.0, 2.0, 0.0, 0.0, 0.0]}, {"minimum_eV": 2.15, "height_A": 2.04, "nearest_neighbours_A": {"O": [2.17], "Te": [2.66, 2.97], "Mo": [2.98]}}, {"hop": "climbed", "top_eV": 3.05, "images_height_A": [2.04, 0.73, -0.3, -1.21, -2.53, -3.37, -4.86, -4.94, -4.8], "images_eV": [2.15, 2.47, 2.63, 2.88, 3.05, 2.24, 0.38, 0.4, 0.37], "images_cell_moment_muB": [0.0, 0.0, 0.0, 0.0, 0.0, 0.0, 0.0, 0.0, 0.0]}, {"minimum_eV": 0.37, "height_A": -4.8, "nearest_neighbours_A": {"Te": [3.61, 3.61, 3.66]}}], "crosses_this_far_from_the_axis_A": 2.1, "higher_paths_tops_eV": [3.5]}, "structures": {"about": "Cartesian positions in Å, from r²SCAN+rVV10, of the guest and of 24 of the sheet's atoms about its way.", "cell": [[15.928, 3.065, 0.0], [-10.619, 12.261, 0.0], [0.0, 0.0, 18.0]], "empty": ["Mo -1.58 0.92 -0.10", "O 0.00 0.00 0.85", "Te 0.00 0.00 -2.14", "Te -1.72 2.95 1.76", "Te -1.78 3.04 -1.80", "Mo 3.52 -2.03 -0.02", "Mo 1.58 0.91 -0.10", "Te 3.41 0.01 1.76", "Te 3.52 0.02 -1.80", "Mo 0.00 4.06 -0.02", "Te 1.72 2.94 1.76", "Te 1.78 3.03 -1.80", "Mo -1.74 -5.09 0.02", "Te -0.01 -6.12 1.84", "Te 0.00 -6.14 -1.77", "Mo -3.52 -2.03 -0.02", "Te -1.69 -2.96 1.76", "Te -1.75 -3.06 -1.80", "Te -3.40 0.02 1.76", "Te -3.52 0.02 -1.80", "Mo 1.74 -5.09 0.02", "Mo 0.00 -1.82 -0.10", "Te 1.69 -2.96 1.76", "Te 1.74 -3.06 -1.80"], "landing_from_above": ["Cd 0.00 -0.01 3.40", "Mo -1.58 0.92 -0.10", "O 0.00 0.00 0.87", "Te 0.00 0.00 -2.13", "Te -1.72 2.94 1.77", "Te -1.78 3.04 -1.80", "Mo 3.51 -2.03 -0.01", "Mo 1.59 0.91 -0.10", "Te 3.41 0.01 1.77", "Te 3.52 0.02 -1.80", "Mo 0.00 4.06 -0.01", "Te 1.72 2.93 1.77", "Te 1.78 3.04 -1.80", "Mo -1.74 -5.09 0.01", "Te -0.01 -6.12 1.83", "Te 0.00 -6.14 -1.77", "Mo -3.52 -2.03 -0.01", "Te -1.69 -2.96 1.76", "Te -1.75 -3.06 -1.80", "Te -3.40 0.02 1.77", "Te -3.52 0.02 -1.80", "Mo 1.73 -5.09 0.02", "Mo 0.00 -1.83 -0.10", "Te 1.68 -2.95 1.76", "Te 1.74 -3.06 -1.80"], "landing_from_below": ["Cd 0.00 -2.43 -4.89", "Mo -1.58 0.91 -0.10", "O 0.00 -0.01 0.84", "Te 0.00 0.01 -2.16", "Te -1.72 2.95 1.76", "Te -1.78 3.04 -1.80", "Mo 3.52 -2.03 -0.01", "Mo 1.58 0.91 -0.10", "Te 3.41 0.01 1.76", "Te 3.52 0.02 -1.80", "Mo 0.00 4.06 -0.02", "Te 1.72 2.94 1.76", "Te 1.78 3.04 -1.80", "Mo -1.74 -5.10 0.02", "Te -0.01 -6.12 1.84", "Te 0.00 -6.15 -1.77", "Mo -3.52 -2.03 -0.01", "Te -1.69 -2.96 1.75", "Te -1.76 -3.06 -1.80", "Te -3.40 0.02 1.76", "Te -3.52 0.03 -1.80", "Mo 1.74 -5.09 0.02", "Mo 0.00 -1.83 -0.12", "Te 1.68 -2.95 1.75", "Te 1.75 -3.06 -1.80"], "top_of_the_path": ["Cd -0.22 -2.09 -2.84", "Mo -1.64 1.08 -0.12", "O -0.02 0.26 0.77", "Te 0.01 0.51 -2.32", "Te -1.76 2.97 1.81", "Te -1.84 3.19 -1.79", "Mo 3.71 -2.23 0.05", "Mo 1.54 1.31 -0.08", "Te 3.23 -0.05 1.71", "Te 3.36 -0.05 -1.67", "Mo -0.02 4.11 0.04", "Te 1.68 3.08 1.92", "Te 1.80 3.28 -1.85", "Mo -1.80 -5.21 -0.16", "Te -0.08 -6.08 1.81", "Te 0.04 -6.23 -1.82", "Mo -3.64 -2.04 -0.24", "Te -1.31 -2.76 0.97", "Te -2.40 -3.48 -2.33", "Te -3.36 -0.08 1.66", "Te -3.52 0.08 -1.89", "Mo 1.80 -5.28 0.05", "Mo 1.11 -1.25 -0.10", "Te 1.81 -3.12 1.80", "Te 1.99 -3.30 -1.78"]}, "run_times": ["relaxation with r²SCAN+rVV10 in our DFT code (3 atoms): 9 s on 8 vCPUs (AMD EPYC).", "starting structures, relaxed by the learned potential PET-MAD-S 1.6 (63 atoms): 37 s on 4 vCPUs (AMD EPYC).", "r²SCAN+rVV10 relaxations in our DFT code, with searches for lower electronic states, 16 runs (63 to 64 atoms): 151 to 835 s each on 16 vCPUs (AMD EPYC, AMD EPYC 9755, Intel Xeon).", "a search for resting places and paths, by the learned potential PET-MAD-S 1.6 (64 atoms): 1,195 s on 8 vCPUs (AMD EPYC).", "r²SCAN+rVV10 climbing elastic band in our DFT code, with a search for lower electronic states at its top, 6 runs (64 atoms): 1,957 to 12,481 s each on 16 vCPUs (AMD EPYC, Intel Xeon).", "single points in our DFT code, with searches for lower electronic states, by r²SCAN+rVV10, rev-vdW-DF2, RPBE, 5 runs (1 to 64 atoms): 30 to 1,851 s each on 16 vCPUs (AMD EPYC, Intel Xeon).", "HSE06+rVV10 single point in our DFT code, started from r²SCAN+rVV10's, with searches for lower electronic states, 4 runs (1 to 64 atoms): 18 to 142 s each on one H100.", "single points in our DFT code, with searches for lower electronic states, by r²SCAN+rVV10 (63 atoms): 719 s on 16 vCPUs (Intel Xeon).", "HSE06+rVV10 single point in our DFT code, started from r²SCAN+rVV10's, with searches for lower electronic states (63 atoms): 50 s on one H200.", "r²SCAN+rVV10 relaxation of the solid metal in our DFT code (2 atoms): 16 s on 8 vCPUs (Intel Xeon)."]}